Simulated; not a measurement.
{"formula": "NaNpO2(CO3)", "space_group": "Pmn2_1", "property": "relaxed structure and formation energy", "method": {"name": "r²SCAN", "program": "dft", "known_error": "On compounds of Pa to Cm in our tests, with or without rVV10, it missed over 50 measured formation enthalpies by 0.07 to 0.08 eV per atom and 147 volumes by 2.2% on average."}, "notes": ["The values with spin–orbit coupling rest on a further run, with no atom moved and the spins started along c. All the others leave it out. With Pa to Cm we haven't tested the coupling's effect on the formation energy against measurement, and it can differ much between functionals and between programs.", "The hull is built from a list of measured and predicted phases of these elements, in the same method. Most of those were relaxed by a learned potential and then loosely by DFT, which in a few left the potential's cell as it was.", "In our tests the cohesive energies of Th to Cm missed by up to 1 eV per atom.", "A label such as O1 counts that element's sites, in the structure's order.", "The formation energy is relative to bcc Na, α-Np, graphite and O₂ molecules.", "Our list of phases has no other structure of this formula, so none was compared.", "A partly filled 5f shell has several states in r²SCAN, and a calculation can end in one that is up to 0.1 eV per atom above the lowest, with another gap and another ranking of the magnetic orders.", "The moments on neptunium are the spins alone, without the orbital moment, which opposes the spin and is usually as large or larger. The real moments on neptunium, and their order, may be quite different, or they may vanish.", "Neptunium has no stable isotope, so this crystal is radioactive.", "r²SCAN can choose the wrong magnetic order, or give one to a crystal that really has none."], "caution": "Some of these results are doubtful; see the notes after them.", "values": {"formation_energy_eV_per_atom": -2.465, "energy_above_hull_meV_per_atom": 0, "cohesive_energy_eV_per_atom": 5.87, "band_gap_eV": 1.74, "gap_is_direct": true, "least_direct_gap_eV": 1.74, "density_g_per_cm3": 5.14, "volume_Å3_per_atom": 14.21, "magnetic_order": "ferromagnetic", "kind_of_order_is_decided_in_this_method": false, "net_moment_μB_per_formula_unit": 2.0, "formation_energy_with_spin_orbit_eV_per_atom": -2.466, "band_gap_with_spin_orbit_eV": 1.69, "dimensions_of_bonding": 3, "is_polar": true, "nearest_neighbours_Å": {"C–O": 1.27, "Np–O": 1.82, "Na–O": 2.35}, "neighbours": {"Na": "7 O at 2.35 to 2.84 Å", "Np": "8 O (2 at 1.82 to 1.84 and 6 at 2.49 to 2.60 Å, the nearest two 179° apart) [distorted NpO₈ hexagonal bipyramid]", "C": "3 O (2 at 1.27 and 1 at 1.30 Å)", "O1": "1 C at 1.30 Å, 1 Na at 2.41 Å and 2 Np at 2.49 Å", "O2 and O3": "1 Np at 1.82 to 1.84 Å and 2 Na at 2.35 to 2.57 Å", "O4": "1 C at 1.27 Å, 2 Np at 2.52 and 2.60 Å and 1 Na at 2.84 Å"}, "shortest_distances_of_other_pairs_Å": {"Na–Np": 3.45}, "lowest_mixture_of_other_formulas": [{"formula": "Na4NpO2(CO3)3", "space_group": "Cc", "share_of_atoms": 0.594, "formation_energy_eV_per_atom": -2.104, "structure_is_by_analogy": true}, {"formula": "NpO2(CO3)", "space_group": "Imm2", "share_of_atoms": 0.219, "formation_energy_eV_per_atom": -2.336, "structure_is_by_analogy": true}, {"formula": "NpO2", "space_group": "Fm-3m", "share_of_atoms": 0.188, "formation_energy_eV_per_atom": -3.689, "structure_is_from": "the Materials Project"}], "energy_above_that_mixture_meV_per_atom": -13}, "measured": ["Measured: formation enthalpy -1886 kJ/mol (298.15 K, solution calorimetry in 1.00 M HCl).", "Measured: formation enthalpy -1886 kJ/mol, or -2.443 eV/atom (298.15 K, solution calorimetry in 1.00 M HCl).", "Measured: volume 14.16 Å³/atom (diffraction)."], "structure": {"cell": {"a": 4.89, "b": 4.385, "c": 10.602}, "sites": [["Na", "2a", 0, 0.2786, 0], ["Np", "2a", 0, 0.7662, 0.2551], ["C", "2a", 0, 0.85, 0.7518], ["O", "2a", 0, 0.1387, 0.7801], ["O", "2a", 0, 0.742, 0.4267], ["O", "2a", 0, 0.7802, 0.0819], ["O", "4b", 0.2322, 0.723, 0.7382]], "relaxed_in": "r²SCAN", "before_relaxation": {"source": "a calculated one from the Materials Project", "space_group": "Pmn2_1", "cell": {"a": 4.927, "b": 4.393, "c": 11.036}, "sites": [["Na", "2a", 0, 0.2396, 0], ["Np", "2a", 0, 0.7201, 0.2546], ["C", "2a", 0, 0.9001, 0.7501], ["O", "2a", 0, 0.1948, 0.7718], ["O", "2a", 0, 0.7198, 0.4223], ["O", "2a", 0, 0.7283, 0.086], ["O", "4b", 0.2336, 0.7724, 0.7402]]}}, "notes_on_the_results": {"notes": ["DFT reaches this structure both by itself and after a learned potential has taken the relaxation's first steps. No distortion of lower symmetry was looked for, except any that an order of spins or orbitals brings, so the crystal may be unstable against one.", "Another state ties with parallel spins, which are shown by convention.", "The lowest orders that were compared lie within 1 meV per magnetic atom of each other, so in this method the crystal would order only below about 10 K, if at all, unless other pairs of spins couple more strongly.", "Through its 7 O, Na shares faces with 2 Np, edges with 2 Np, and corners with 4 Na and 3 C. Through its 8 O, Np shares faces with 2 Na, edges with 2 Na, 2 Np and 2 C, and corners with 2 Np and 2 C. Through its 3 O, C shares edges with 2 Np, and corners with 3 Na and 2 Np.", "The relaxed crystal is itself among the listed phases, one from the Materials Project, and the Materials Project or the COD lists a sample in its space group.", "The magnetic order is undecided, since the lowest states are too close to rank with confidence.", "The band gap is direct, at the zone-boundary point k = (0, 0.5, 0). Both edges of the gap belong to the majority spin. r²SCAN puts the filled 5f levels of neptunium too high and the empty ones too low, so the real gap may be much wider than r²SCAN's, as it was by 1.5 to 2 eV in our tests of three dioxides. Here k is in the reciprocal axes of the conventional cell."]}, "run_times": {"relaxation_and_ground_state": ["r²SCAN single point, 9 runs: from 39 s to 67 s (both of those: 16 atoms, 48 k-points, spin-polarised, light settings) on 4 vCPUs, summing to 7.3 min.", "r²SCAN single point, 15 runs (spin-polarised): from 17 s (32 atoms, 24 k-points, light settings) to 2.0 min (32 atoms, 32 k-points, light settings) on 16 vCPUs (AMD EPYC), summing to 9.1 min.", "r²SCAN relaxation (16 atoms, 48 k-points, spin-polarised, 9 steps): 86 s on 16 vCPUs (AMD EPYC).", "r²SCAN relaxation (16 atoms, 24 k-points, spin-polarised, 8 steps): 2.9 min on 4 vCPUs (AMD EPYC).", "r²SCAN single point with band energies, 2 runs (16 atoms, 168 k-points, spin-polarised): 26 s (bands at 4 k-points) and 41 s (bands at 85 k-points) on 16 vCPUs (AMD EPYC).", "r²SCAN single point with band energies (16 atoms, 24 k-points, bands at 12 k-points, spin-polarised): 36 s on 4 vCPUs (AMD EPYC).", "r²SCAN+SOC single point with band energies (16 atoms, 24 k-points, bands at 12 k-points): 47 s on 16 vCPUs (AMD EPYC).", "Together these used 4.0 vCPU-hours."]}}